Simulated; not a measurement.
{"material": "amorphous Ta₁O₁.₈₂N₀.₄₅ on monolayer WS₂", "family": "amorphous insulators on monolayer channels", "design": {"channel": "WS2", "host": "Ta", "guest": null, "share": 0.2, "nitrogen": 0.2}, "what": "one periodic stack of amorphous Ta₁O₁.₈₂N₀.₄₅ and monolayer WS₂, with two interfaces", "formula": "Ta34W12H8N16O65S24", "method": "A stack is periodic, with one perfect trigonal prismatic sheet of 12 formula units between the two faces of a film of the insulator. The film was melted and quenched alone by the learned potential PET-MAD, with every mass set to 25 u, and four hydrogens on each face, which extra anions balance (two H₂O in an oxide). Restraints kept it within 21 Å, the anions apart, and each hydrogen on an anion near its face. That potential, with D3's dispersion, laid the sheet on the film and set the stack's height. Then r²SCAN+rVV10 relaxed its atoms for up to about eight steps at Γ, and r²SCAN at one other k-point lined up the sheet and the film's middle by the potentials at their atoms. The insulator's edges are medians over 6 cells of the glass alone, which PET-MAD quenched and r²SCAN relaxed. They are from PBE0 with 1/ε∞ of exact exchange, in one snapshot of PET-MAD's zero-point and 300 K vibrations. The sheet is cut from the 2H crystal, as r²SCAN+rVV10 relaxes that. Its edges are the free sheet's in HSE06, each moved as spin–orbit coupling moves r²SCAN's. The code is our DFT code, but for the crystal, the spin–orbit shifts and the glass's ε∞, which are VASP's.", "check_against_measurements": {"summary": "This method failed its check, against 20 barriers for holes by photoemission on MoS₂ and WS₂ of one or more layers. A change of insulator was 1.31 eV off (root mean square), where 0.5 was allowed and predicting no change gives 1.28. The values were 1.0 eV off, and the worst, one each of TiO₂ and ZnO, 2.5 eV. Three changes of channel on silica were 0.95 eV off, against 0.57. Six conduction edges by internal photoemission were from 0.4 eV too low to 1.4 eV too high. These figures are from before hydrogen was tethered to the anions in the melt. The channel's gap, which the barrier for electrons subtracts, is unchecked, as are the density, the permittivity and the bonds.", "properties": {}}, "caveats": ["The barriers rest on the dipoles of the film's faces, which the potential and the assumed amount of hydrogen set, and the standard errors leave that out. The potential feels no long-range field, and nothing keeps a film unpolarised. So a stack's barriers are for the film's middle, between faces whose own can differ by 2 eV. An insulator that is grown on a sheet may meet it quite differently, and its screening of the sheet's gap isn't included.", "A stack has a gap if r²SCAN gives it over 0.3 eV at its one k-point. The others are averaged in, and the mean is unsound if they are the majority.", "By our own rule, a cell is partly crystallised if its cations' strongest Bragg peak is over half a perfect crystal's. Glassy ones have 0.15 to 0.4 of it, and some lie between.", "The hybrid's gaps of these glasses can miss those of real films by about 2 eV either way. Silica's is 9.9 eV against a measured 8.9 (Afanas'ev and Stesmans, 2000).", "The quick quench leaves defects in some films, such as molecules of water, or silicon with under four anions."], "this_stack": {"electron_barrier_ev": 0.757, "hole_barrier_ev": 1.328, "r2scan_gap_at_one_k_point_ev": 2.025}, "mean_of_all_stacks": {"electron_barrier_ev": 0.338, "hole_barrier_ev": 1.748, "percent_with_a_gap": 100.0}, "partly_crystallised": false, "strongest_bragg_peak_of_the_cations": 0.216, "closest_pair_across_without_hydrogen": {"atoms": "S–O", "angstrom": 2.8}, "hydrogens_on_no_anion": 0, "oxygens_with_two_or_more_hydrogens": 0, "quench_ps": 14.7, "structure_from_learned_potential": {"lattice_angstrom": [[10.97, 0.0, 0.0], [-5.485, 9.5, 0.0], [0.0, 0.0, 27.06]], "sites_fractional": [["W", 0.1375, 0.6343, 0.0609], ["S", 0.8063, 0.3023, 0.0022], ["S", 0.8053, 0.3024, 0.1176], ["W", 0.3055, 0.9691, 0.0599], ["S", 0.9736, 0.6359, 0.0024], ["S", 0.9714, 0.6358, 0.1181], ["W", 0.1387, 0.1353, 0.0594], ["S", 0.8057, 0.8021, 0.0022], ["S", 0.8058, 0.8026, 0.1179], ["W", 0.3063, 0.4685, 0.0603], ["S", 0.9718, 0.1357, 0.0022], ["S", 0.973, 0.1361, 0.1177], ["W", 0.4718, 0.8014, 0.0603], ["S", 0.1397, 0.4686, 0.0028], ["S", 0.1392, 0.4683, 0.1181], ["W", 0.4718, 0.3017, 0.0595], ["S", 0.1394, 0.9685, 0.0019], ["S", 0.1397, 0.97, 0.1175], ["W", 0.6397, 0.6363, 0.0602], ["S", 0.3061, 0.3029, 0.0018], ["S", 0.3051, 0.3009, 0.117], ["W", 0.8065, 0.969, 0.06], ["S", 0.4732, 0.6358, 0.0029], ["S", 0.4728, 0.6363, 0.1179], ["W", 0.6388, 0.1363, 0.0597], ["S", 0.3031, 0.799, 0.0038], ["S", 0.3055, 0.8027, 0.1181], ["W", 0.8063, 0.4695, 0.0598], ["S", 0.472, 0.135, 0.0019], ["S", 0.4725, 0.1364, 0.1174], ["W", 0.9725, 0.8024, 0.0601], ["S", 0.6392, 0.4695, 0.0021], ["S", 0.6382, 0.4684, 0.117], ["W", 0.9723, 0.3018, 0.0601], ["S", 0.6382, 0.9685, 0.0026], ["S", 0.6388, 0.9698, 0.1168], ["O", 0.1824, 0.3137, 0.5918], ["O", 0.0245, 0.925, 0.4602], ["O", 0.5345, 0.2277, 0.7807], ["O", 0.4492, 0.1852, 0.638], ["N", 0.5938, 0.3033, 0.5], ["Ta", 0.7157, 0.3496, 0.8234], ["Ta", 0.1863, 0.6676, 0.2878], ["O", 0.8084, 0.2018, 0.5064], ["O", 0.7398, 0.1882, 0.8285], ["O", 0.8256, 0.0095, 0.4482], ["O", 0.4265, 0.3527, 0.3093], ["N", 0.9401, 0.0888, 0.7915], ["O", 0.9715, 0.2926, 0.6509], ["Ta", 0.7773, 0.0276, 0.535], ["N", 0.187, 0.4758, 0.8062], ["O", 0.724, 0.3228, 0.3213], ["O", 0.2425, 0.1465, 0.7861], ["Ta", 0.7259, 0.2704, 0.3879], ["Ta", 0.5045, 0.2245, 0.5706], ["Ta", 0.2981, 0.3634, 0.5388], ["O", 0.4416, 0.4182, 0.7805], ["N", 0.0405, 0.7303, 0.4107], ["N", 0.6996, 0.9897, 0.2358], ["N", 0.9157, 0.3331, 0.257], ["N", 0.764, 0.9578, 0.8841], ["Ta", 0.5002, 0.175, 0.7073], ["O", 0.7991, 0.4757, 0.7695], ["O", 0.3715, 0.4672, 0.6657], ["O", 0.2917, 0.1153, 0.3736], ["N", 0.8062, 0.6121, 0.325], ["O", 0.2123, 0.5127, 0.2865], ["Ta", 0.5461, 0.4897, 0.2627], ["O", 0.2522, 0.8237, 0.3349], ["Ta", 0.3756, 0.5688, 0.4415], ["O", 0.2252, 0.2207, 0.4917], ["O", 0.8699, 0.4563, 0.8638], ["Ta", 0.2023, 0.4424, 0.8712], ["O", 0.894, 0.2555, 0.3633], ["Ta", 0.2025, 0.9109, 0.3837], ["O", 0.0652, 0.9654, 0.7089], ["O", 0.9795, 0.1189, 0.5267], ["Ta", 0.1727, 0.4125, 0.6537], ["O", 0.4559, 0.3739, 0.5667], ["O", 0.6333, 0.0814, 0.4085], ["N", 0.39, 0.0423, 0.542], ["O", 0.3896, 0.6144, 0.8905], ["O", 0.0148, 0.279, 0.884], ["O", 0.1473, 0.5959, 0.893], ["N", 0.6998, 0.2789, 0.584], ["Ta", 0.4042, 0.9226, 0.4995], ["O", 0.1482, 0.2641, 0.7061], ["O", 0.2015, 0.5658, 0.6099], ["Ta", 0.7803, 0.5331, 0.7064], ["O", 0.2683, 0.7469, 0.5238], ["O", 0.4174, 0.9175, 0.9114], ["N", 0.8439, 0.4181, 0.4376], ["O", 0.3279, 0.9363, 0.4371], ["O", 0.6809, 0.6418, 0.7094], ["Ta", 0.801, 0.3658, 0.522], ["O", 0.1969, 0.564, 0.4297], ["O", 0.3652, 0.1112, 0.8701], ["O", 0.2965, 0.3333, 0.8693], ["Ta", 0.1282, 0.6645, 0.5742], ["Ta", 0.333, 0.7493, 0.8808], ["Ta", 0.489, 0.5162, 0.7211], ["O", 0.3718, 0.7819, 0.2547], ["O", 0.4423, 0.4478, 0.2106], ["O", 0.4397, 0.6553, 0.7426], ["Ta", 0.1437, 0.8414, 0.6972], ["Ta", 0.8443, 0.492, 0.2853], ["Ta", 0.0278, 0.5537, 0.4099], ["O", 0.5691, 0.3839, 0.7017], ["N", 0.6503, 0.1468, 0.6937], ["O", 0.7598, 0.0702, 0.599], ["Ta", 0.7818, 0.2375, 0.6423], ["O", 0.5821, 0.6807, 0.2751], ["Ta", 0.5567, 0.836, 0.2741], ["Ta", 0.0271, 0.3464, 0.3116], ["O", 0.3293, 0.0003, 0.7111], ["O", 0.9428, 0.702, 0.6975], ["Ta", 0.6654, 0.9191, 0.4033], ["N", 0.5108, 0.7577, 0.4296], ["O", 0.5938, 0.3387, 0.3977], ["N", 0.9786, 0.5001, 0.5484], ["O", 0.7675, 0.8494, 0.3663], ["O", 0.1709, 0.5274, 0.7053], ["N", 0.7033, 0.4653, 0.2353], ["O", 0.1097, 0.2034, 0.4047], ["O", 0.0265, 0.773, 0.5455], ["Ta", 0.3963, 0.2644, 0.8316], ["O", 0.7781, 0.6728, 0.4365], ["O", 0.0438, 0.9117, 0.3509], ["Ta", 0.6393, 0.4507, 0.4562], ["O", 0.5827, 0.9133, 0.3346], ["Ta", 0.873, 0.7542, 0.3736], ["O", 0.7821, 0.5596, 0.5132], ["O", 0.8242, 0.4297, 0.6628], ["Ta", 0.8703, 0.1317, 0.8462], ["O", 0.3131, 0.5265, 0.51], ["Ta", 0.8879, 0.76, 0.5047], ["Ta", 0.2655, 0.633, 0.7628], ["Ta", 0.0906, 0.1163, 0.7481], ["O", 0.3523, 0.7852, 0.8138], ["O", 0.156, 0.7836, 0.6336], ["N", 0.0306, 0.5292, 0.3385], ["O", 0.1684, 0.7377, 0.7461], ["O", 0.7929, 0.8437, 0.5325], ["O", 0.0329, 0.6357, 0.2504], ["O", 0.341, 0.4498, 0.3849], ["Ta", 0.2678, 0.2688, 0.3551], ["O", 0.5845, 0.9413, 0.5102], ["O", 0.4889, 0.4841, 0.4645], ["Ta", 0.0353, 0.0989, 0.4625], ["O", 0.129, 0.2429, 0.3086], ["O", 0.5886, 0.3777, 0.8598], ["H", 0.7558, 0.0926, 0.2466], ["H", 0.9549, 0.3553, 0.2219], ["H", 0.7168, 0.982, 0.1992], ["H", 0.6913, 0.4232, 0.2009], ["H", 0.6993, 0.9508, 0.9122], ["H", 0.3879, 0.044, 0.8864], ["H", 0.757, 0.8635, 0.8787], ["H", 0.965, 0.5123, 0.8774]]}, "structure_after_r2scan": {"lattice_angstrom": [[10.97, 0.0, 0.0], [-5.485, 9.5, 0.0], [0.0, 0.0, 27.06]], "sites_fractional": [["W", 0.1304, 0.575, 0.0583], ["S", 0.7983, 0.2429, 0.9996], ["S", 0.7984, 0.2432, 0.1159], ["W", 0.2986, 0.9098, 0.058], ["S", 0.965, 0.5759, 0.9998], ["S", 0.9639, 0.5758, 0.1162], ["W", 0.1317, 0.0763, 0.058], ["S", 0.7983, 0.7426, 0.9997], ["S", 0.7985, 0.743, 0.116], ["W", 0.2986, 0.4095, 0.0585], ["S", 0.9653, 0.0763, 0.9998], ["S", 0.9646, 0.0758, 0.1159], ["W", 0.4641, 0.7418, 0.0577], ["S", 0.1327, 0.4096, 0.0], ["S", 0.131, 0.4087, 0.1163], ["W", 0.4641, 0.2428, 0.0585], ["S", 0.132, 0.9096, 0.9999], ["S", 0.1314, 0.9093, 0.116], ["W", 0.6315, 0.5767, 0.0579], ["S", 0.2984, 0.2432, 0.0001], ["S", 0.2973, 0.2425, 0.1165], ["W", 0.7987, 0.9093, 0.0577], ["S", 0.4647, 0.575, 0.0], ["S", 0.4653, 0.5778, 0.1157], ["W", 0.6313, 0.0769, 0.058], ["S", 0.2962, 0.7406, 0.0008], ["S", 0.2978, 0.7423, 0.116], ["W", 0.7983, 0.4095, 0.0577], ["S", 0.465, 0.0783, 0.0007], ["S", 0.4649, 0.076, 0.1164], ["W", 0.9649, 0.7425, 0.0579], ["S", 0.6308, 0.4092, 1.0], ["S", 0.6317, 0.4097, 0.1155], ["W", 0.9649, 0.2425, 0.0578], ["S", 0.6307, 0.9095, 0.0001], ["S", 0.6312, 0.9086, 0.1154], ["O", 0.1543, 0.2928, 0.6015], ["O", 0.0318, 0.9524, 0.4329], ["O", 0.5414, 0.2405, 0.78], ["O", 0.4517, 0.2037, 0.6385], ["N", 0.6062, 0.3612, 0.5095], ["Ta", 0.7266, 0.3632, 0.8225], ["Ta", 0.1735, 0.6958, 0.2963], ["O", 0.798, 0.2295, 0.5051], ["O", 0.7502, 0.2017, 0.8252], ["O", 0.826, 0.0398, 0.4447], ["O", 0.4257, 0.3748, 0.3099], ["N", 0.9505, 0.0966, 0.7898], ["O", 0.9779, 0.321, 0.6596], ["Ta", 0.8067, 0.0729, 0.5298], ["N", 0.19, 0.4844, 0.8046], ["O", 0.7098, 0.3433, 0.327], ["O", 0.2532, 0.157, 0.7861], ["Ta", 0.7138, 0.2887, 0.3928], ["Ta", 0.5038, 0.2386, 0.5713], ["Ta", 0.23, 0.3153, 0.5391], ["O", 0.4489, 0.4321, 0.7816], ["N", 0.0477, 0.7451, 0.4314], ["N", 0.6742, 0.0152, 0.2363], ["N", 0.905, 0.3543, 0.2636], ["N", 0.7763, 0.9667, 0.8815], ["Ta", 0.5074, 0.1888, 0.7072], ["O", 0.8109, 0.4901, 0.7686], ["O", 0.3822, 0.4844, 0.6666], ["O", 0.267, 0.1271, 0.3742], ["N", 0.7643, 0.6219, 0.3236], ["O", 0.1991, 0.54, 0.2975], ["Ta", 0.545, 0.5148, 0.2629], ["O", 0.2448, 0.8276, 0.3499], ["Ta", 0.3716, 0.5836, 0.4454], ["O", 0.2063, 0.17, 0.4927], ["O", 0.8765, 0.4688, 0.8642], ["Ta", 0.2047, 0.4495, 0.87], ["O", 0.8825, 0.2755, 0.3695], ["Ta", 0.1901, 0.9277, 0.3943], ["O", 0.0804, 0.9815, 0.7067], ["O", 0.015, 0.217, 0.5139], ["Ta", 0.1823, 0.4256, 0.6559], ["O", 0.3979, 0.3371, 0.5619], ["O", 0.6181, 0.0975, 0.4153], ["N", 0.424, 0.0565, 0.5415], ["O", 0.3873, 0.6224, 0.8915], ["O", 0.0208, 0.2843, 0.8832], ["O", 0.1414, 0.5939, 0.893], ["N", 0.7041, 0.2997, 0.5852], ["Ta", 0.4312, 0.9367, 0.4968], ["O", 0.1621, 0.2862, 0.7096], ["O", 0.2185, 0.5712, 0.6059], ["Ta", 0.7867, 0.5494, 0.7067], ["O", 0.3033, 0.7587, 0.5225], ["O", 0.4037, 0.9203, 0.9138], ["N", 0.833, 0.438, 0.4409], ["O", 0.3314, 0.9619, 0.4413], ["O", 0.6889, 0.6592, 0.7127], ["Ta", 0.807, 0.4003, 0.526], ["O", 0.1878, 0.5652, 0.4305], ["O", 0.3732, 0.1257, 0.8719], ["O", 0.3039, 0.3449, 0.8691], ["Ta", 0.1573, 0.6829, 0.573], ["Ta", 0.3256, 0.7539, 0.8826], ["Ta", 0.4967, 0.5331, 0.7231], ["O", 0.3522, 0.8034, 0.2604], ["O", 0.4351, 0.4563, 0.2123], ["O", 0.4463, 0.6705, 0.7453], ["Ta", 0.1516, 0.8513, 0.6958], ["Ta", 0.8303, 0.5128, 0.2896], ["Ta", 0.0221, 0.5668, 0.4157], ["O", 0.5769, 0.4001, 0.7025], ["N", 0.6581, 0.1616, 0.6927], ["O", 0.7974, 0.1097, 0.5952], ["Ta", 0.7917, 0.2593, 0.6428], ["O", 0.5695, 0.7055, 0.271], ["Ta", 0.5404, 0.8584, 0.2762], ["Ta", 0.0172, 0.369, 0.3179], ["O", 0.3414, 0.0102, 0.7083], ["O", 0.9509, 0.717, 0.6944], ["Ta", 0.654, 0.9411, 0.4047], ["N", 0.4983, 0.7855, 0.4336], ["O", 0.58, 0.3526, 0.4065], ["N", 0.9918, 0.5261, 0.5504], ["O", 0.7614, 0.8809, 0.3621], ["O", 0.1866, 0.5565, 0.7029], ["N", 0.697, 0.4818, 0.2362], ["O", 0.1178, 0.2491, 0.4079], ["O", 0.0813, 0.8102, 0.5355], ["Ta", 0.4052, 0.277, 0.8321], ["O", 0.7849, 0.6988, 0.4314], ["O", 0.0368, 0.8782, 0.3426], ["Ta", 0.6539, 0.492, 0.4583], ["O", 0.5672, 0.9324, 0.3377], ["Ta", 0.8533, 0.777, 0.3674], ["O", 0.8156, 0.6087, 0.5104], ["O", 0.8281, 0.4489, 0.6614], ["Ta", 0.8777, 0.1405, 0.8436], ["O", 0.2821, 0.4861, 0.5067], ["Ta", 0.9503, 0.7972, 0.4919], ["Ta", 0.2703, 0.647, 0.7637], ["Ta", 0.1037, 0.1293, 0.7473], ["O", 0.3489, 0.7946, 0.8157], ["O", 0.171, 0.7925, 0.6318], ["N", 0.0057, 0.5479, 0.3446], ["O", 0.1698, 0.7529, 0.7477], ["O", 0.8976, 0.9363, 0.5162], ["O", 0.0181, 0.661, 0.2584], ["O", 0.353, 0.4761, 0.3877], ["Ta", 0.2729, 0.2966, 0.3554], ["O", 0.6134, 0.9557, 0.5126], ["O", 0.5172, 0.5447, 0.4652], ["Ta", 0.0355, 0.1196, 0.4567], ["O", 0.1277, 0.2734, 0.3128], ["O", 0.5977, 0.3901, 0.8588], ["H", 0.715, 0.1191, 0.2452], ["H", 0.938, 0.3656, 0.2277], ["H", 0.7132, 0.0063, 0.2031], ["H", 0.6833, 0.4381, 0.202], ["H", 0.7191, 0.9578, 0.9122], ["H", 0.389, 0.0535, 0.8879], ["H", 0.7625, 0.8715, 0.8717], ["H", 0.9738, 0.5211, 0.8773]]}, "definitions": "The barrier for holes is the channel's valence edge less the insulator's, and that for electrons is the insulator's conduction edge less the channel's. By our own rule, the glass's valence edge passes over one filled level for every 20 anions, which in oxides usually puts it 0.2 to 0.7 eV under the highest, and with nitrogen can put it further. Its conduction edge passes over up to as many empty levels that are spread over fewer than ten atoms.", "run_times": ["r²SCAN and HSE06 on the channel in our DFT code, 2 runs (3 to 12 atoms): 22 to 28 s each on 16 vCPUs (AMD EPYC, Intel Xeon).", "melt, quench and vibrations of the glass with PET-MAD, 6 runs (98 atoms): 875 to 1,927 s each on 4 vCPUs (AMD EPYC, Intel Xeon).", "r²SCAN relaxation of the glass in our DFT code, 6 runs (98 atoms): 231 to 606 s each on 16 vCPUs (AMD EPYC, Intel Xeon).", "levels of the glass in our DFT code, once with HSE06 and twice with dielectric-dependent PBE0, 6 runs (98 atoms): 158 to 317 s each on 16 vCPUs (AMD EPYC).", "melt and quench of the film with PET-MAD, 16 runs (123 atoms): 1,409 to 2,409 s each on 4 vCPUs (AMD EPYC).", "relaxation of the sheet on the film with PET-MAD and D3, 16 runs (159 atoms): 415 to 736 s each on 4 vCPUs (AMD EPYC).", "r²SCAN+rVV10 relaxation of the stack in our DFT code, 16 runs (159 atoms): 61 to 128 s each on 16 vCPUs (AMD EPYC, Intel Xeon)."]}